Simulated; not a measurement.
{"formula": "SrAl12O19", "space_group": "P6_3/mmc", "property": "vacancy", "of": {"defect": "Al vacancy", "site": ["Al", "12k", 0.1682, 0.3364, 0.1088], "charge": 0}, "method": {"name": "r²SCAN supercell, relaxed in a fixed cell", "program": "dft", "known_error": "In 25 pure metals the vacancy's energy was 0.3 eV from the measured one on average and up to 1.1 eV off, and five vacancies other than O's in compounds with a gap were 0.2 to 1.1 eV too low; no alloy or metallic compound was checked, and of magnetic compounds only two oxides, whose O vacancies were 0.3 and 0.9 eV too high."}, "notes": ["It is in a supercell of 192 atoms that repeats every 9.7 Å.", "In the compound the chemical potential of Al is at most its element's, and wherever it is lower, the vacancy costs less by as much.", "Only the neutral defect was calculated, though in a crystal with a gap a charged one may cost less.", "An element's sites are numbered in the order in which the structure lists them.", "The remaining notes are on the crystal's structure and ground state.", "The gap in r²SCAN is typically 20 to 30% too narrow, by our tests."], "caution": "Some of these results are doubtful; see the notes after them.", "values": {"formation_energy_with_its_atom_put_in_its_element_eV": 11.49, "the_same_with_no_atom_moved_eV": 13.45, "element_as": "fcc Al (space group Fm-3m)", "change_of_net_moment_muB": null}, "structure": {"cell": {"a": 5.572, "c": 21.923}, "sites": [["Sr", "2c", "1/3", "2/3", 0.25], ["Al", "2a", 0, 0, 0], ["Al", "2b", 0, 0, 0.25], ["Al", "4f", "1/3", "2/3", 0.5284], ["Al", "4f", "1/3", "2/3", 0.6906], ["Al", "12k", 0.1682, 0.3364, 0.1088], ["O", "4e", 0, 0, 0.1495], ["O", "4f", "1/3", "2/3", 0.0543], ["O", "6h", 0.8184, 0.6368, 0.25], ["O", "12k", 0.1548, 0.3096, 0.552], ["O", "12k", 0.4976, 0.9952, 0.1482]], "relaxed_in": "r²SCAN", "starting_structure": "a calculated one from the Materials Project"}, "ground_state": {"method": "r²SCAN", "program": "dft", "energy_above_hull_meV_per_atom": 0, "magnetic_order": "none"}, "notes_on_the_results": {"notes": ["Of the sites that DFT relaxed, the cheapest is Al5.", "Relaxing moves the nearest atoms: 6 O by 0.10 to 0.20 Å outwards.", "It has a moment of 2.71 μB. This cell's electrons don't divide between the spins in whole numbers, as a lone defect's would, so its moment is unsure. The crystal's gap in r²SCAN is 5.56 eV, and the vacancy leaves 2.0 empty states in it, about 1.0 eV above the valence band, and 1.0 holes in the valence band or near it. Electrons or holes crowd the band of so small a cell, and an estimate of that, 0.20 eV, has been taken off the energy. Even so, the vacancy's energy can lie 0.5 eV from a lone one's.", "Many real oxides, nitrides and halides trap a hole on one or two anions beside a cation's vacancy, and a functional without exact exchange tends to spread it. So such a vacancy's empty levels may lie much deeper in the gap, and nothing here shows that it is a shallow acceptor.", "The vacancy is set against the supercell relaxed without it, which lies 0.09 eV under the undistorted crystal. A learned potential (PET-OMat) gave DFT its first guesses, and found no other low minimum by pushing the atoms around this vacancy. From the undistorted crystal, DFT reached the same energy. Nine further starting structures for DFT, on three of the sites, had a new bond between two of the vacancy's anions. Those gave no clearly lower form. Also relaxed: Al3, 0.30 eV higher (its largest move is Al's 0.26 Å); Al1 from its first guess, 0.32 eV higher (its largest move is Al's 0.33 Å); Al5 from a starting structure with bonded anions, 1.00 eV higher (its largest move is O's 0.62 Å and its shortest new contact is O–O at 1.52 Å); Al1 from a starting structure with bonded anions, 1.62 eV higher; Al5 from a starting structure with bonded anions, 1.76 eV higher; Al5 from a starting structure with bonded anions, 2.47 eV higher. Further sites were relaxed only with that potential, which puts Al2 and Al4 higher, though it can misrank them."]}, "run_times": {"this_property": ["Choice of a supercell: 1 s on 16 vCPUs (Intel Xeon).", "The learned potential PET-OMat, relaxations of a supercell with a vacancy (191 atoms, 5 defect positions): 3.5 min on 16 vCPUs (Intel Xeon).", "r²SCAN relaxation in a fixed cell, 29 runs (4 k-points): from 36 s (191 atoms, 6 steps) to 4.0 min (191 atoms, spin-polarised, 10 steps) on 16 vCPUs (AMD EPYC), summing to 52 min.", "r²SCAN single point, 34 runs: from 11 s (64 atoms, 54 k-points) to 4.0 min (191 atoms, 18 k-points, spin-polarised) on 16 vCPUs (AMD EPYC), summing to 42 min.", "r²SCAN single point (64 atoms, 12 k-points): 10 s on 4 vCPUs (AMD EPYC).", "Together these used 26 vCPU-hours.", "Its runs, timed or not, include those on the perfect crystal, but not any shared ones behind its element's energy."]}}